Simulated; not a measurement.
{"series": "Two layers of ZrSe₂, antiparallel", "what_changes": "the vertical pressure", "about": "These values are gathered from the members' own records, and the series may have further members that aren't given here. A pair of members is compared in the methods that have both. The methods disagree on it if two put it in opposite orders, each by more than any stated margin, and it's otherwise too close to tell if one is within that margin. Signs are counted likewise. A percentage is null where the mean size is within the margin. Agreement between methods doesn't show that they're right.", "quantities": [{"quantity": "the size of the change in the potential's step between the two hollow stackings, in mV", "methods_and_checks": ["Plane-wave PAW DFT in VASP, for free-standing layers with static nuclei, each in its method's own structure. Any values in HSE06 or the RPA are instead single points on the r²SCAN+rVV10 structures. Each layer's type of structure is assumed, and it may never have been made in that form. r²SCAN+rVV10's steps are 10% off measured ones in bilayers and 20% in thicker stacks, for BN and dichalcogenides. It puts MoS₂'s above those of WS₂, MoSe₂ and WSe₂, where the one study of all four puts it lowest. Barriers, binding energies and gaps weren't checked against measurements, and the one wall's width that was is 51% too large. "], "members": [{"member": "0 GPa", "note": "In LDA a gap is under 0.15 eV, or closed. So small a gap is rough, since the k-mesh and the smearing can move it by a few hundredths of an eV or more. Its own record lists a doubt.", "r²SCAN+rVV10": 128.4, "LDA": 241.9, "HSE06-D3(BJ)": 110.8}, {"member": "1 GPa", "note": "In LDA a gap is under 0.15 eV, or closed. So small a gap is rough, since the k-mesh and the smearing can move it by a few hundredths of an eV or more. Its own record lists a doubt.", "r²SCAN+rVV10": 147.2, "LDA": 259.3, "HSE06-D3(BJ)": 128.5}, {"member": "2 GPa", "note": "In LDA a gap is under 0.15 eV, or closed. So small a gap is rough, since the k-mesh and the smearing can move it by a few hundredths of an eV or more. Its own record lists a doubt.", "r²SCAN+rVV10": 156.8, "LDA": 266.8, "HSE06-D3(BJ)": 138.4}, {"member": "4 GPa", "r²SCAN+rVV10": 158.6, "LDA": 265.1, "HSE06-D3(BJ)": 141.5}, {"member": "8 GPa", "r²SCAN+rVV10": 116.6, "LDA": 216.8, "HSE06-D3(BJ)": 104.3}], "agreement": {"all methods": {"on_each_member's_sign": {"agree": 5, "disagree": 0}, "on_each_pair's_order": {"agree": 9}}, "LDA against r²SCAN+rVV10": {"on_each_member's_sign": {"agree": 5, "disagree": 0}, "on_each_pair's_order": {"agree": 9}, "mean_difference": 108.0, "mean_absolute_difference_as_percent_of_the_mean_size": 76.6, "mean_absolute_difference_in_changes_between_members_as_percent_of_their_mean_size": 28.6}, "HSE06-D3(BJ) against r²SCAN+rVV10": {"on_each_member's_sign": {"agree": 5, "disagree": 0}, "on_each_pair's_order": {"agree": 10, "disagree": 0}, "mean_difference": -16.8, "mean_absolute_difference_as_percent_of_the_mean_size": 11.9, "mean_absolute_difference_in_changes_between_members_as_percent_of_their_mean_size": 12.5}}}, {"quantity": "the barrier to sliding out of the lower hollow, in meV per cell"}, {"quantity": "the spacing in the lower hollow, in Å", "methods_and_checks": ["Plane-wave PAW DFT in VASP, for free-standing layers with static nuclei, each in its method's own structure. Any values in HSE06 or the RPA are instead single points on the r²SCAN+rVV10 structures. Each layer's type of structure is assumed, and it may never have been made in that form. r²SCAN+rVV10's steps are 10% off measured ones in bilayers and 20% in thicker stacks, for BN and dichalcogenides. It puts MoS₂'s above those of WS₂, MoSe₂ and WSe₂, where the one study of all four puts it lowest. Barriers, binding energies and gaps weren't checked against measurements, and the one wall's width that was is 51% too large. "], "members": [{"member": "0 GPa", "note": "In LDA a gap is under 0.15 eV, or closed. So small a gap is rough, since the k-mesh and the smearing can move it by a few hundredths of an eV or more. Its own record lists a doubt.", "r²SCAN+rVV10": 3.164, "LDA": 2.926}, {"member": "1 GPa", "note": "In LDA a gap is under 0.15 eV, or closed. So small a gap is rough, since the k-mesh and the smearing can move it by a few hundredths of an eV or more. Its own record lists a doubt.", "r²SCAN+rVV10": 3.025, "LDA": 2.818}, {"member": "2 GPa", "note": "In LDA a gap is under 0.15 eV, or closed. So small a gap is rough, since the k-mesh and the smearing can move it by a few hundredths of an eV or more. Its own record lists a doubt.", "r²SCAN+rVV10": 2.921, "LDA": 2.738}, {"member": "4 GPa", "r²SCAN+rVV10": 2.779, "LDA": 2.621}, {"member": "8 GPa", "r²SCAN+rVV10": 2.59, "LDA": 2.465}], "agreement": {"margin": 0.005, "all methods": {"on_each_member's_sign": {"agree": 5, "disagree": 0}, "on_each_pair's_order": {"agree": 10, "disagree": 0}}, "LDA against r²SCAN+rVV10": {"on_each_member's_sign": {"agree": 5, "disagree": 0}, "on_each_pair's_order": {"agree": 10, "disagree": 0}, "mean_difference": -0.182, "mean_absolute_difference_as_percent_of_the_mean_size": 6.3, "mean_absolute_difference_in_changes_between_members_as_percent_of_their_mean_size": 19.7}}}, {"quantity": "the gap in the hollow that is lower in r²SCAN+rVV10, in eV", "methods_and_checks": ["Plane-wave PAW DFT in VASP, for free-standing layers with static nuclei, each in its method's own structure. Any values in HSE06 or the RPA are instead single points on the r²SCAN+rVV10 structures. Each layer's type of structure is assumed, and it may never have been made in that form. r²SCAN+rVV10's steps are 10% off measured ones in bilayers and 20% in thicker stacks, for BN and dichalcogenides. It puts MoS₂'s above those of WS₂, MoSe₂ and WSe₂, where the one study of all four puts it lowest. Barriers, binding energies and gaps weren't checked against measurements, and the one wall's width that was is 51% too large. "], "members": [{"member": "0 GPa", "note": "In LDA a gap is under 0.15 eV, or closed. So small a gap is rough, since the k-mesh and the smearing can move it by a few hundredths of an eV or more. Its own record lists a doubt.", "r²SCAN+rVV10": 0.763, "LDA": 0.125, "HSE06": 1.126}, {"member": "1 GPa", "note": "In LDA a gap is under 0.15 eV, or closed. So small a gap is rough, since the k-mesh and the smearing can move it by a few hundredths of an eV or more. Its own record lists a doubt.", "r²SCAN+rVV10": 0.77, "LDA": 0.133, "HSE06": 1.13}, {"member": "2 GPa", "note": "In LDA a gap is under 0.15 eV, or closed. So small a gap is rough, since the k-mesh and the smearing can move it by a few hundredths of an eV or more. Its own record lists a doubt.", "r²SCAN+rVV10": 0.779, "LDA": 0.144, "HSE06": 1.137}, {"member": "4 GPa", "r²SCAN+rVV10": 0.8, "HSE06": 1.152}, {"member": "8 GPa", "r²SCAN+rVV10": 0.838, "LDA": 0.212, "HSE06": 1.182}]}, {"quantity": "a lone shear wall's width in the continuum model, in nm", "methods_and_checks": ["Plane-wave PAW DFT in VASP, for free-standing layers with static nuclei, each in its method's own structure. Any values in HSE06 or the RPA are instead single points on the r²SCAN+rVV10 structures. Each layer's type of structure is assumed, and it may never have been made in that form. r²SCAN+rVV10's steps are 10% off measured ones in bilayers and 20% in thicker stacks, for BN and dichalcogenides. It puts MoS₂'s above those of WS₂, MoSe₂ and WSe₂, where the one study of all four puts it lowest. Barriers, binding energies and gaps weren't checked against measurements, and the one wall's width that was is 51% too large. "], "members": [{"member": "0 GPa", "note": "In LDA a gap is under 0.15 eV, or closed. So small a gap is rough, since the k-mesh and the smearing can move it by a few hundredths of an eV or more. Its own record lists a doubt.", "r²SCAN+rVV10": 4.58, "LDA": 4.5}, {"member": "1 GPa", "note": "In LDA a gap is under 0.15 eV, or closed. So small a gap is rough, since the k-mesh and the smearing can move it by a few hundredths of an eV or more. Its own record lists a doubt.", "r²SCAN+rVV10": 3.76, "LDA": 3.69}, {"member": "2 GPa", "note": "In LDA a gap is under 0.15 eV, or closed. So small a gap is rough, since the k-mesh and the smearing can move it by a few hundredths of an eV or more. Its own record lists a doubt.", "r²SCAN+rVV10": 3.29, "LDA": 3.22}, {"member": "4 GPa", "r²SCAN+rVV10": 2.72, "LDA": 2.66}, {"member": "8 GPa", "r²SCAN+rVV10": 2.13, "LDA": 2.09}]}]}